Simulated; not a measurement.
{"formula": "Tl2CdSnSe4", "space_group": "I-42m", "property": "the band gap in LAK, TASK, mTASK or HLE17, semilocal stand-ins for a hybrid", "method": {"name": "a meta-GGA made for gaps, starting from the crystal as relaxed in r²SCAN+rVV10", "program": "VASP 6.6.1", "settings": {"functional": "mTASK"}, "run_in": "mTASK", "in_general": "Each meta-GGA is self-consistent on the ground state's structure and magnetic order, without spin–orbit coupling. Against measured gaps, our mean signed errors for s–p semiconductors and for insulators over 4.5 eV were: TASK +0.1 and −0.5 eV, mTASK +0.4 and +0.5, LAK −0.2 and −2.4, HLE17 −0.3 and −1.7, and r²SCAN −0.6 and −2.5. All were low for oxides with empty d shells, and TASK averaged −0.7 in oxides and fluorides. VASP gives the levels, and our own scripts find the band edges. Any check in GPAW calls Libxc through a wrapper of our own for LAK and HLE17, and makes some of its PAW files afresh.", "caveats": ["With Tl, Pb or Bi, mTASK's gaps lay 1.0 eV over the measured ones on average in our six tests, partly for want of spin–orbit coupling."]}, "notes": ["With Tl, Pb or Bi, mTASK's gaps lay 1.0 eV over the measured ones on average in our six tests, partly for want of spin–orbit coupling."], "structure": {"cell": {"a": 8.045, "c": 6.885}, "sites": [["Tl", "4c", 0, 0.5, 0], ["Cd", "2a", 0, 0, 0], ["Sn", "2b", 0, 0, 0.5], ["Se", "8i", 0.1739, 0.1739, 0.2655]], "relaxed_in": "r²SCAN+rVV10", "starting_structure": "a calculated one, made by putting other elements into a structure from the Materials Project or the Crystallography Open Database and relaxing it with the learned potential PET-OMat"}, "values": {"band_gap_in_mTASK_in_eV": 1.89, "excess_of_the_least_direct_gap_over_the_band_gap_in_mTASK_in_eV": 0.02}, "notes_on_the_results": {"notes": ["Band gap in mTASK, by VASP, on the structure that r²SCAN+rVV10 gave: 1.89 eV, indirect, from the zone-boundary point k = (1, 0, 0) to a point near k = (0.5, 0.5, 0.28). The least direct gap is 1.91 eV, at the zone-boundary point k = (1, 0, 0). Here k is in the reciprocal axes of the conventional cell.", "Band gap in r²SCAN+rVV10 itself, by our DFT code in the ground state: 0.92 eV, direct, at the zone-boundary point k = (1, 0, 0)."]}, "run_times": {"this_calculation": ["VASP, mTASK ground state and band-edge search (8 atoms, 5×5×5 k-mesh): 4.2 min on 16 vCPUs (AMD EPYC)."]}}